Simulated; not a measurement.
{"formula": "ZrIrPdIn", "space_group": "F-43m", "property": "band gap", "method": {"name": "HSE06, without phonons or spin–orbit coupling", "program": "dft", "known_error": "In our tests HSE06 closed several narrow gaps, of up to 0.3 eV, and an optical one of 0.75 eV. A zero can also be false where the real crystal has a lower symmetry."}, "structure": {"cell": {"a": 6.545}, "sites": [["Zr", "4a", 0, 0, 0], ["Ir", "4c", 0.25, 0.25, 0.25], ["Pd", "4d", 0.75, 0.75, 0.75], ["In", "4b", 0.5, 0.5, 0.5]], "relaxed_in": "r²SCAN", "starting_structure": "a calculated one from the Alexandria database"}, "values": {"band_gap_eV": 0.0, "band_gap_with_spin_orbit_eV": null}, "ground_state": {"method": "r²SCAN", "program": "dft", "energy_above_hull_meV_per_atom": 51, "band_gap_eV": 0.0, "band_gap_with_spin_orbit_eV": 0.0, "magnetic_order": "none"}, "notes_on_the_results": {"notes": ["HSE06 with spin–orbit coupling wasn't run, since so plain a metal would have no gap with it either."]}, "run_times": {"this_property": ["HSE06 single point with band energies (4 atoms, 6×6×6 k-mesh, bands at 4 k-points): 11 s on 16 vCPUs (Intel Xeon)."]}}